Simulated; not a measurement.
{"formula": "HfTeSe", "space_group": "P2_1/m", "property": "orbital make-up of the electronic states", "method": {"name": "r²SCAN+rVV10, with Löwdin's projections of the states", "program": "our DFT code", "known_error": "In our tests on 61 crystals, our DFT code and VASP agreed within 0.05 eV on a centre and 1 point on a share nine times in ten, but another choice of orbitals often changes a share by 10 to 60% of itself, and typically moves a centre by 0.1 eV, or by 0.3 for an early metal's d and 0.7 for a metal's p."}, "notes": ["Our DFT code projects the states on free atoms' orbitals, made orthogonal by Löwdin's method, and our own script averages over energy, so counts and shares are approximate.", "A shell's centre is the mean energy of the middle 80% of its filled states, over all its element's atoms, and its marks are the means around their 10% and 90% points. Its count includes its share of the bonds, so a formally empty shell has one too.", "Energies are from the Fermi level, and states are counted down to −17 eV. A shell may have gaps between its marks, so its centre is a mean and needn't be a level. Weight in a distant band can pull a mark far out, and the centre too.", "Densities of states are of both spins, and are converged to about 5%, except beside narrow peaks and in dips. Those at the Fermi level are averaged over about 0.1 eV, so beside a steep edge they take in its tail.", "The rest of the states lies in shells that aren't named, such as most elements' outer s, or in no orbital, as between the atoms. Most metals' empty p shells aren't projected on, so their neighbours' counts and shares take in part of that weight.", "These states are calculated without spin–orbit coupling, which would split Hf 5d, Se 4p and Te 5p."], "caution": "The crystal's structure or ground state is in some doubt; see the notes after the results.", "structure": {"cell": {"a": 6.692, "b": 3.868, "c": 6.633, "beta": 91.86}, "sites": [["Hf", "2e", 0.2409, 0.25, 0.0043], ["Te", "2e", 0.592, 0.25, 0.2668], ["Se", "2e", 0.9085, 0.25, 0.7696]], "relaxed_in": "r²SCAN+rVV10", "starting_structure": "a calculated one from the Alexandria database"}, "values": {"filled_shells": {"Hf 5d": {"electrons_per_atom": 2.7, "centre_eV": null, "lower_mark_eV": null, "upper_mark_eV": -1.7}, "Te 5s": {"electrons_per_atom": 1.8, "centre_eV": -11.21, "lower_mark_eV": -11.7, "upper_mark_eV": -8.1}, "Te 5p": {"electrons_per_atom": 4.4, "centre_eV": -2.69, "lower_mark_eV": -4.7, "upper_mark_eV": -1.2}, "Se 4p": {"electrons_per_atom": 4.5, "centre_eV": -3.51, "lower_mark_eV": -5.0, "upper_mark_eV": -1.7}}, "states_at_the_fermi_level_per_eV_per_atom": 0.016, "mean_states_per_eV_per_atom_in_ranges_from_the_fermi_level": {"−1.5 to 0 eV": 0.27, "−0.3 to 0 eV": 0.016, "0 to 0.3 eV": 0.11, "0 to 1.5 eV": 0.45}, "shares_at_the_fermi_level_percent": {"Hf 5d": 70, "Te 5p": 14, "Se 4p": 10, "Te 5s": 1, "the rest": 5}, "states_at_the_fermi_level_per_eV_per_atom_of_its_element": {"Hf 5d": 0.034, "Te 5s": 0.0, "Te 5p": 0.007, "Se 4p": 0.005}}, "ground_state": {"method": "r²SCAN+rVV10", "program": "our DFT code", "energy_above_hull_meV_per_atom": 10, "magnetic_order": "none"}, "notes_on_the_results": {"notes": ["Part of Hf 5d lies far down, among the s bands, which pull its lower mark down to −10.0 eV, and can pull its centre too, which comes out at −3.74 eV, so neither is given as a value.", "Within 1.5 eV of the Fermi level the density of states, per eV and atom and averaged over about 0.1 eV, is highest (0.79) at the lower end of that range. Within 1.5 eV of the Fermi level it is lowest (0.008) at −0.05 eV.", "The remaining notes are on the crystal's structure and ground state.", "The ground state's bands, in r²SCAN+rVV10, touch or overlap only slightly, and that functional can close a real gap.", "Spin–orbit coupling takes the ground state's density of states at the Fermi level from 0.02 to 0.04 per eV per atom."]}, "run_times": {"this_property": ["Our DFT code, r²SCAN+rVV10 single point with density of states (6 atoms, 324 k-points, 1,700-point k-mesh for the density of states): 21 s on 16 vCPUs (AMD EPYC)."]}}